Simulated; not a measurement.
{"formula": "SrNi4As2", "space_group": "Cmmm", "property": "optical response and colour of a metal", "method": {"name": "r²SCAN", "program": "dft", "known_error": "In our tests on 21 metals, its reflectance near 633 nm missed the measured one by 4 percentage points in the median, but by 19 to 28 in copper, TiN and AuAl₂, and in an earlier test by 38 in VN."}, "notes": ["The spectrum is that of independent particles, without local fields or spin–orbit coupling. The free electrons' damping isn't calculated, but taken as 0.1 eV. The transitions between bands are smeared by 0.1 eV, and their lifetimes, which would smooth peaks and dips, are left out.", "A reflectance is a flat surface's at normal incidence, and the colour is that of its mirror reflection in daylight. They and ε are means over polarisations. The film is free-standing and has that mean ε, and the sunlight is AM1.5G. The sphere is far smaller than the wavelength, and a value for a range is a mean over photon energy.", "These are the figures of the magnetic order that is given, and can change much with that order. The plasma energy and colour can be far off if the moments are false.", "The lowest plasmon is taken as the first energy at which ε₁ rises through zero with an ε₂ under 2, or under 5 if that zero is sharp. The strongest peak of energy loss can lie far higher. Over 8 eV ε₁ often grazes zero, so the plasmon can be many eV wide, and another zero could have counted. Its energy hasn't been tested against measurement."], "caution": "The crystal's structure or ground state is in some doubt; see the notes after the results.", "structure": {"cell": {"a": 3.977, "b": 14.281, "c": 3.957}, "sites": [["Sr", "2a", 0, 0, 0], ["Ni", "4i", 0, 0.3016, 0], ["Ni", "4j", 0, 0.1971, 0.5], ["As", "4j", 0, 0.3826, 0.5]], "relaxed_in": "r²SCAN", "starting_structure": "a calculated one from the Alexandria database"}, "values": {"unscreened_plasma_energy_of_free_electrons_eV": 3.82, "least_unscreened_plasma_energy_over_polarisations_eV": 3.57, "polarisation_of_plasmon_and_onset": "along a", "lowest_plasmon_eV": 15.48, "interband_onset_eV": null, "reflectance_percent": {"450 nm": 44, "550 nm": 56, "633 nm": 56, "650 nm": 56}, "permittivity_at_633_nm": {"ε1": -4.8, "ε2": 15}, "interband_ε2": {"0.5 eV": 45, "0.75 eV": 34, "1 eV": 27, "1.25 eV": 23, "1.5 eV": 19, "2 eV": 15, "3 eV": 6.5, "5 eV": 6.3}, "plasmonic_quality_−ε1/ε2_at_633_nm": 0.32, "colour_CIELAB": {"L*": 79, "a*": -3, "b*": 10, "C*": 11}, "sunlight_absorbed_by_an_opaque_piece_percent": 42, "daylight_through_a_10_nm_film_percent": 34, "width_of_hyperbolic_range_eV": 0.0, "absorption_of_a_small_sphere_in_water_um2_per_um3": {"400 to 700 nm": 27, "700 to 1350 nm": 6.8}, "mean_interband_ε2_from_800_to_2500_nm": 28}, "ground_state": {"method": "r²SCAN", "program": "dft", "energy_above_hull_meV_per_atom": 80, "magnetic_order": "ferromagnetic"}, "notes_on_the_results": {"notes": ["The free electrons' plasma energy is 3.82 eV (4.2 along a, 3.6 along b and 3.6 along c). The plasmon is given for light polarised along a, where the crystal conducts best. That polarisation's ε₁ first rises through zero at 3.64 eV, but with an ε₂ of 4.0 that is too damped to count as a plasmon. With such a loss a zero counts only if its width is under a fifth of its energy, and this one's width is 1.11 eV. The lowest zero that is sharp, or has little loss, is the plasmon at 15.48 eV.", "Up to 8 eV, the mean ε₂ of the transitions between bands has a local peak of 6.8 at 4.8 eV. For light polarised along a, the ε₂ of the transitions between bands is already over 1 at 0.3 eV, the lowest energy that is looked at, so no onset is given. A clear window, in which it stays under 1 just above the plasmon, is looked for only where the plasmon lies under 5 eV.", "At 633 nm, by axis, ε is −6.0 + 15i along a, −1.7 + 11i along b and −6.6 + 19i along c. Depending on the polarisation, it reflects 58% along a, 48% along b and 60% along c, a contrast of 13 points by the unrounded values.", "Between 0.5 and 5 eV, a small sphere of it in water absorbs with its most prominent peak at 3.38 eV, where its cross-section for each volume is 56 μm² per μm³ and ε is −1.7 + 4.0i for the polarisation that absorbs most. The sphere's plasmon needs ε₁ near −3.5 and a small ε₂.", "From 2.63 eV to 3.64 eV, ε₁ is negative for one polarisation and positive for another, and that is the widest of several such stretches. But to count as hyperbolic it has to be larger in size than ε₂ in both, and no such range is 0.05 eV wide. Within that stretch it comes nearest at 3.00 eV, where ε is −2.1 + 6.5i along a, 2.4 + 6.9i along b and −4.1 + 6.1i along c.", "The remaining notes are on the crystal's structure and ground state.", "Another structure of this formula, one from Alexandria in space group R-3m, lies 37 meV per atom below the crystal.", "DFT often gives a metal weak moments that the real one lacks, so this one's may not be real."]}, "run_times": {"this_property": ["r²SCAN single point with independent-particle optics (7 atoms, 800 k-points, 119 bands, k·p interpolation between the k-points, spin-polarised): 2.0 min on 16 vCPUs (Intel Xeon)."]}}